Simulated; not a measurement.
{"formula": "InAsF6", "space_group": "R-3", "property": "point defect", "of": {"defect": "In on As's site"}, "method": {"name": "r²SCAN supercell at one k-point, searched from several starting structures in PBEsol, corrected for its size, and set against HSE06's band edges", "program": "VASP 6.6.1, with our DFT code for the band edges and the permittivity, and pydefect 0.10.1 for the correction"}, "notes": ["Charges from +2 to −2 were calculated, in a supercell of 64 atoms whose images lie 10.0 Å apart. There, at one mean-value k-point, away from Γ, VASP relaxed 15 defect structures with PBEsol, and then, with r²SCAN, the best at each charge that the defect held. A relaxation stops, often at its first step in the second functional, once it is predicted to gain under 4 meV more in the first or 8 meV in the second, and that gain is counted. One that runs out of steps may have up to 50 meV left. The size correction (after Kumagai and Oba) uses a static permittivity of 14 to 29 by axis.", "Only the nearest neighbours are listed, so longer bonds may be left out.", "The remaining notes are on the crystal's structure and ground state.", "The gap of a halide in r²SCAN is typically 25 to 35% too narrow, by our tests."], "caution": "Some of these results are doubtful; see the notes after them.", "values": {"stable_charges": null, "transition_levels": null, "formation_energy_with_fermi_level_at_valence_band_top_eV": null, "formation_energy_with_fermi_level_in_mid_gap_eV": null}, "structure": {"cell": {"a": 7.447, "c": 7.561}, "sites": [["In", "3a", 0, 0, 0], ["As", "3b", 0, 0, 0.5], ["F", "18f", 0.0593, 0.2128, 0.6344]], "relaxed_in": "r²SCAN", "starting_structure": "a calculated one from the Materials Project"}, "ground_state": {"method": "r²SCAN", "program": "our DFT code", "energy_above_hull_meV_per_atom": 279, "magnetic_order": "none"}, "notes_on_the_results": {"notes": ["The band edges are HSE06's, by our DFT code, 4.8 eV apart. Aligned by the mean electrostatic potential, HSE06's valence-band top lies 0.35 eV below r²SCAN's, and its conduction-band bottom 0.50 eV above r²SCAN's, whose gap is 3.94 eV with the supercell's settings. Unless it is said below, a deep level stays put while those edges move, so its depth changes by that edge's shift.", "The defect's levels aren't settled, since at a charge of +2, +1 and 0 the whole cell rearranged. Started from the same rearrangement, the perfect supercell gains nothing that matters in PBEsol, so the rearrangement is the defect's own, and reaches too far for this cell.", "The study goes on without counting those runs of the defect, so none of the numbers below is settled. That leaves no calculated state at a charge of +2 and +1, though one there may be stable. It may lie far lower, so any formation energy below may be far too high, and any charge beyond those that were calculated is a guess. As the Fermi level rises through the gap, the defect's charge goes from 0 to −1, then −2. (0/−1) isn't settled: it comes out 0.76 eV above the valence-band top and 4.01 eV below the conduction-band bottom, but would move towards the trapped hole's level by as much as that one is too deep. The crossing (0/−2) doesn't depend on that, and lies 1.53 eV above the valence-band top. (−1/−2) lies 2.30 eV above the valence-band top and 2.48 eV below the conduction-band bottom: its hole traps itself on a single In (one with 6 F neighbours). That comes from the closed shell's own orbital, counted from the band edge, which avoids the self-interaction that spreads such a carrier. This level moves with that edge, so HSE06's shift is no part of its depth.", "At a charge of −2, it has 6 F at 2.09 Å, where As had 6 F at 1.74 Å. At a charge of 0, it has 6 F at 2.02 to 2.21 Å, where As had 6 F at 1.74 Å, and one In atom has moved 1.6 Å off its site. At a charge of −1 the defect has the trapped hole. 69% of its orbital is on one In. The In's 6 bonds to F, of 2.71 to 2.93 Å, change by between −0.51 and +0.04 Å. The In moves 0.48 Å relative to those neighbours.", "Formation energy, not settled: −0.69 eV with the Fermi level in mid-gap (1.03 eV at the valence-band top and −5.47 eV at the conduction-band bottom), under the conditions of growth that favour the defect most, with chemical potentials, counted from the elements at 0 K, of −2.13 eV for In and 0.00 eV for As, in equilibrium with solid AsF₃ from the Materials Project and solid InF₃ from the Materials Project. Where the energy is below zero, the defect would form until it had moved the Fermi level. These energies put the crystal 279 meV per atom above its competing phases of other formulas, so it is taken as level with them, which narrows the chemical potentials' range or fixes them.", "At a charge of −1 the defect can capture an electron from the conduction-band bottom, which frees 2.48 eV. Its luminescence isn't settled, since its levels aren't, so these numbers are only for information. The atoms then move, by 7.3 amu^½ Å in mass-weighted distance, and give 1.42 eV to phonons, so the emission peaks at 1.06 eV. Of that relaxation, 0.64 eV is the correction for the cell's size, mostly for the ions' polarisation beyond it. The motion and its forces are only those within the cell. By the forces that set off that motion, the phonons' mean energy is 35 meV, and so the Huang–Rhys factor is 41. That makes the band 0.52 eV wide at half its height in the cold, and 0.68 eV at 300 K. The two states' parabolas cross 0.20 eV up, which is the classical barrier to capture without light. Any error in HSE06's gap passes into these energies.", "At a charge of +2, +1 and 0 at least one starting structure didn't settle, or rearranged the whole cell, and is left out.", "These further numbers aren't settled. States at a charge of +2, +1 and 0 aren't counted, since the whole cell rearranged. If they are counted, then by r²SCAN's own states, at +2, +1, 0, −1 and −2, without the trapped one, (+2/0) lies 1.54 eV above the valence-band top, (0/−2) lies 1.80 eV above the valence-band top and the uncounted state at a charge of +1 misses being stable by 0.68 eV."], "on_the_method": {"known_error": "This sort of defect wasn't checked systematically, but donors' levels deeper than 0.1 eV were 0.4 eV from measured ones on average, and anion vacancies' 0.6 eV; formation energies were 0.5 eV off for Schottky and Frenkel pairs, nearly all in halides, and a like calculation of neutral oxygen vacancies was 0.8 eV off."}}, "run_times": {"this_property": ["Our DFT code, r²SCAN single point, 2 runs (8 atoms): 5 s (81 k-points) and 8 s (320 k-points) on 4 vCPUs (AMD EPYC).", "Our DFT code, HSE06 single point with band energies (8 atoms, 54 k-points, bands at 2 k-points): 19 s on 16 vCPUs (AMD EPYC).", "Our DFT code, r²SCAN single point with band energies (8 atoms, 160 k-points, bands at 4 k-points): 5 s on 4 vCPUs (AMD EPYC).", "Our DFT code, r²SCAN DFPT Γ-point phonons, permittivity and Born charges with their ground state (8 atoms, 81 k-points, further k-points of its own for the field's response): 23 s on 16 vCPUs (AMD EPYC).", "pydefect, finite-size charge corrections, 24 runs: 2 to 6 s each on 4 vCPUs (AMD EPYC), summing to 66 s.", "Its runs, timed or not, include those on the perfect crystal, and any on an element, but not those behind its hull of competing phases."]}}